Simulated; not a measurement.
{"formula": "BaIr", "space_group": "P6_3/mmc", "property": "relaxed structure and formation energy", "method": {"name": "r²SCAN", "program": "our DFT code", "known_error": "On alloys and other crystals with few anions or none in our tests, it missed measured formation enthalpies by 0.05 eV per atom and volumes by 1.5% on average. Its competing phases and elements may have used any of our builds. Put on one zero, their energies agreed within 0.13 meV per atom in nine of ten, but about one magnetic run in fifty ended in another state."}, "notes": ["A learned potential took the relaxation's first steps, and DFT finished it. No distortion of lower symmetry was looked for, except any that an order of spins or orbitals brings, so the crystal may be unstable against one.", "The values with spin–orbit coupling rest on a further run, with no atom moved. All the others leave it out. In our tests on six compounds, our DFT code and VASP differed by 0.01 eV per atom on average in the coupling's effect on the formation energy.", "The hull is built from a list of measured and predicted phases of these elements, in the same method. Most of those were relaxed by a learned potential and then loosely by DFT, which in a few left the potential's cell as it was.", "In our tests the cohesive energies of 22 transition metals missed by 0.4 eV per atom on average, and a compound carries its elements' errors in proportion.", "The states at the Fermi level are averaged over about 0.1 eV.", "The formation energy is relative to bcc Ba and fcc Ir."], "structure": {"cell": {"a": 5.371, "c": 4.854}, "sites": [["Ba", "2c", "1/3", "2/3", 0.25], ["Ir", "2a", 0, 0, 0]], "relaxed_in": "r²SCAN", "before_relaxation": {"source": "a calculated one from the Alexandria database", "space_group": "P6_3/mmc", "cell": {"a": 5.396, "c": 4.946}, "sites": [["Ba", "2c", "1/3", "2/3", 0.25], ["Ir", "2a", 0, 0, 0]]}}, "values": {"formation_energy_eV_per_atom": -0.314, "energy_above_hull_meV_per_atom": 7, "cohesive_energy_eV_per_atom": 4.89, "band_gap_eV": 0.0, "states_at_fermi_level_per_eV_per_atom": 0.42, "unenhanced_sommerfeld_coefficient_mJ_per_K2_per_mol_of_atoms": 0.98, "density_g_per_cm3": 9.03, "volume_Å3_per_atom": 30.31, "magnetic_order": "none", "formation_energy_with_spin_orbit_eV_per_atom": -0.291, "band_gap_with_spin_orbit_eV": 0.0, "states_at_fermi_level_with_spin_orbit_per_eV_per_atom": 0.43, "dimensions_of_bonding": 3, "is_polar": false, "nearest_neighbours_Å": {"Ir–Ir": 2.43, "Ba–Ir": 3.33}, "neighbours": {"Ba": "6 Ir at 3.33 Å and 6 Ba at 3.94 Å", "Ir": "2 Ir at 2.43 Å (180° apart) and 6 Ba at 3.33 Å"}, "lowest_mixture_of_other_formulas": [{"formula": "Ba8Ir7", "space_group": "P-6m2", "share_of_atoms": 0.833, "formation_energy_eV_per_atom": -0.312, "structure_is_from": "our own calculations"}, {"formula": "BaIr2", "space_group": "P4_332", "share_of_atoms": 0.167, "formation_energy_eV_per_atom": -0.362, "structure_is_by_analogy": true}], "energy_above_that_mixture_meV_per_atom": 7}, "notes_on_the_results": {"notes": ["Another structure of this formula, one from Alexandria in space group R-3m, lies 3 meV per atom above the crystal, which counts as a tie, and its volume is about 21% larger.", "The relaxed crystal is itself among the listed phases, one built by analogy with a form of BaPt.", "No lower state came from starting with parallel spins."]}, "run_times": {"relaxation_and_ground_state": ["The learned potential PET-MAD, first guess at the structure, which DFT may not use (4 atoms): 17 s on 4 vCPUs (Intel Xeon).", "Our DFT code, r²SCAN single point, 4 runs (4 atoms): from 6 s (5×5×5 k-mesh, spin-polarised) to 11 s (392 k-points, spin-polarised, light settings) on 4 vCPUs (AMD EPYC), summing to 31 s.", "Our DFT code, r²SCAN relaxation (4 atoms, 392 k-points, 5 steps): 10 s on 4 vCPUs (AMD EPYC).", "Our DFT code, r²SCAN relaxation (4 atoms, 2,058 k-points, 4 steps): 11 s on 16 vCPUs (AMD EPYC).", "Our DFT code, r²SCAN single point with band energies (4 atoms, 8×8×8 k-mesh, bands at 152 k-points): 13 s on 4 vCPUs (AMD EPYC).", "Our DFT code, r²SCAN single point with density of states (4 atoms, 1,452 k-points): 21 s on 4 vCPUs (AMD EPYC).", "Our DFT code, r²SCAN+SOC single point with density of states (4 atoms, 1,452 k-points): 15 s on 16 vCPUs (AMD EPYC).", "Together these used 13 vCPU-minutes."]}}